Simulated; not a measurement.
{"formula": "CdZn4Se4S", "space_group": "Imm2", "property": "Bader charges", "method": {"name": "r²SCAN, with Bader's analysis of the density", "program": "our DFT code", "known_error": "In our tests on over 100 crystals, our DFT code's and VASP's mean charges of an element differed by 0.01 e in the median, and by about 0.3 e at most, in perchlorates, where our DFT code's match a calculation with all the electrons."}, "notes": ["A Bader charge is not an oxidation state: in a salt it's usually smaller, and in an alloy it also counts how the atoms share the space.", "Our own script averages the atoms' charges, and gives any maximum of the density on a bond between two like atoms of a non-metal or metalloid to those atoms.", "The remaining notes are on the crystal's structure and ground state.", "The gap in r²SCAN is typically 20 to 30% too narrow, by our tests."], "structure": {"cell": {"a": 4.029, "b": 20.111, "c": 5.722}, "sites": [["Cd", "2a", 0, 0, 0], ["Zn", "4d", 0, 0.203, 0.0214], ["Zn", "4d", 0, 0.4007, 0.0199], ["Se", "4d", 0, 0.1049, 0.276], ["Se", "4d", 0, 0.3016, 0.2744], ["S", "2b", 0, 0.5, 0.2311]], "relaxed_in": "r²SCAN", "starting_structure": "a calculated one from the Materials Project"}, "values": {"mean_charges_e": {"Cd": 0.87, "Zn": 0.85, "Se": -0.83, "S": -0.95}, "mean_basin_volumes_Å3": {"Cd": 20.9, "Zn": 14.6, "Se": 31.3, "S": 27.8}}, "ground_state": {"method": "r²SCAN", "program": "our DFT code", "energy_above_hull_meV_per_atom": 13, "magnetic_order": "none"}, "run_times": {"this_property": ["Our DFT code, r²SCAN single point with Bader charges (10 atoms, 160 k-points): 39 s on 4 vCPUs (Intel Xeon)."]}}